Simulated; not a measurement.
{"formula": "MnCu5Au4", "space_group": "C2/m", "property": "magnetic ground state among collinear orders", "method": {"name": "r²SCAN", "program": "dft", "known_error": "On metals of V to Ni other than oxides and halides in our tests, it told rightly whether a magnet has a net moment or is an antiferromagnet in 82 of 96, made strong magnets' net moments 14% too large on average, and gave moments to 13 of 22 that have no magnetic order. Its competing phases and elements may have used any of our builds. Put on one zero, their energies agreed within 0.13 meV per atom in nine of ten, but about one magnetic run in fifty ended in another state."}, "notes": ["The moments are spins alone, and a site's is that within a sphere whose radius is about 0.4 of its atom's shortest bond.", "A label such as Au2 counts that element's sites, in the structure's order.", "The values with spin–orbit coupling rest on a further run, with no atom moved and the spins started along c. All the others leave it out.", "Plain r²SCAN's moments in the antiferromagnetic metals that we tested were about right where the measured ones are large, but 1 to 2 μB too high where those are about 2 μB or less. Plain r²SCAN also gives moments, small or large, to many metals that have no magnetic order."], "caution": "Some of these results are doubtful; see the notes after them.", "structure": {"cell": {"a": 13.995, "b": 3.92, "c": 5.412, "beta": 105.06}, "sites": [["Mn", "2a", 0, 0, 0], ["Cu", "2c", 0, 0, 0.5], ["Cu", "4i", 0.1968, 0, 0.6068], ["Cu", "4i", 0.4013, 0, 0.1971], ["Au", "4i", 0.2006, 0, 0.1076], ["Au", "4i", 0.4033, 0, 0.6809]], "relaxed_in": "r²SCAN", "starting_structure": "a calculated one from the Alexandria database"}, "values": {"magnetic_order": "antiferromagnetic", "kind_of_order_is_decided_in_this_method": true, "net_moment_μB_per_formula_unit": 0.0, "site_moments_μB": {"Mn": [4.14, -4.14], "Au2": [0.04, -0.04]}, "with_spin_orbit": {"sizes_of_spin_moments_μB": {"Mn": 4.13}}, "without_it_on_the_same_k_points": {"sizes_of_spin_moments_μB": {"Mn": 4.14}}, "list_of_orders": [{"order": "the ground state's order (spins opposed in none of the Mn–Mn pairs at 3.90 Å, all at 5.44 Å and none at 7.26 Å)", "energy_meV_per_magnetic_atom": -17.9}, {"order": "spins opposed in none of the Mn–Mn pairs at 3.90 Å, all at 5.44 Å and all at 7.26 Å", "energy_meV_per_magnetic_atom": -12.1}, {"order": "parallel spins", "energy_meV_per_magnetic_atom": 0}, {"order": "spins opposed in none of the Mn–Mn pairs at 3.90 Å, none at 5.44 Å and all at 7.26 Å", "energy_meV_per_magnetic_atom": 19.4}, {"order": "spins opposed in all of the Mn–Mn pairs at 3.90 Å, all at 5.44 Å and half at 7.26 Å", "energy_meV_per_magnetic_atom": 31}]}, "ground_state": {"method": "r²SCAN", "program": "dft", "energy_above_hull_meV_per_atom": 38}, "notes_on_the_results": {"notes": ["By their coarse meshes of k-points, the list's energies can be several meV off.", "Spins are parallel out to 3.92 Å, and opposed in all of the Mn–Mn pairs at 5.41 Å and in all at 6.68 Å. The spins form alternating (001) layers, 5.2 Å apart.", "This is the lowest state found from six collinear starts. The list's distances and energies, per Mn, are from rougher runs with fewer k-points, on the structure relaxed from parallel spins. With the two compared states relaxed and with the full k-points, this state lies 23 meV per Mn below parallel spins. The list leaves out further states, from +38 up."]}}